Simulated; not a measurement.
{"formula": "AgZnGaTe3", "space_group": "Cm", "property": "refractive index and optical absorption", "method": {"name": "r²SCAN+rVV10 by independent particles, moved to HSE06's gap, without excitons, local fields, phonons or spin–orbit coupling", "program": "dft", "known_error": "In our tests on 54 crystals with direct gaps over 1.2 eV, it missed the refractive index measured below the gap by 3% on average, while Abbe numbers were about a quarter too high, and absorption near the edge was often only half the measured."}, "notes": ["If p, d or f levels of Te form a band edge, spin–orbit coupling mixes them, which can shrink the spread between polarisations.", "The onsets share the error of HSE06's gap. In our tests on 80 compounds of Cu or Ag, HSE06 missed the measured gap by 0.35 eV on average, and was usually too narrow.", "The remaining notes are on the crystal's structure and ground state.", "r²SCAN+rVV10 puts Cu's and Ag's filled d levels too high, so such a compound's gap is typically 0.6 to 1.1 eV too narrow, and can close.", "With spin–orbit coupling a gap in r²SCAN+rVV10 is usually too narrow, so it needn't be nearer the real one than the gap without."], "caution": "Some of these results are doubtful; see the notes after them.", "structure": {"cell": {"a": 14.477, "b": 4.325, "c": 6.267, "beta": 115.56}, "sites": [["Ag", "2a", 0, 0, 0], ["Zn", "2a", 0.333, 0, 0.3277], ["Ga", "2a", 0.6648, 0, 0.675], ["Te", "2a", 0.1721, 0, 0.4285], ["Te", "2a", 0.4974, 0, 0.7259], ["Te", "2a", 0.827, 0, 0.0823]], "relaxed_in": "r²SCAN+rVV10", "starting_structure": "a calculated one, made by putting other elements into a structure from the Materials Project or the Crystallography Open Database and relaxing it with the learned potential PET-OMat"}, "values": {"refractive_index_at_long_wavelengths": 2.97, "electronic_permittivity": 8.79, "refractive_index_at_589_nm": 3.33, "refractive_index_at_589_nm_by_polarisation": {"along b": 3.01, "at 54° from a": 3.44, "at 29° from c": 3.52}, "birefringence_at_long_wavelengths": 0.045, "birefringence_at_589_nm": 0.51, "abbe_number": null, "onset_of_direct_absorption_at_1_per_μm_eV": 1.2, "onset_above_band_gap_eV": 0.22, "onset_of_direct_absorption_at_10_per_μm_eV": 2.43, "direct_absorption_at_589_nm_per_μm": 6.5, "efficiency_of_an_ideal_solar_cell_0.5_μm_thick_by_direct_absorption_percent": 26.7}, "ground_state": {"method": "r²SCAN+rVV10", "program": "dft", "energy_above_hull_meV_per_atom": 17, "magnetic_order": "none"}, "notes_on_the_results": {"notes": ["Every transition is moved up by 0.47 eV, which makes the least direct gap 0.98 eV, as in HSE06. That is also its band gap.", "The transition across r²SCAN+rVV10's least direct gap, at Γ, is allowed: its Kane energy 2|p|²/m is 1.8 eV, as a mean over polarisations.", "Some polarisation reaches 1 per μm at 1.00 eV, and at 1.45 eV all of them do, a spread of 0.45 eV.", "Up to 8 eV, the mean ε₂, smoothed, has a peak of 12 at 5.5 eV.", "Light of 589 nm lies above the direct gap, so the index there is the real part of a complex one, which we haven't tested and which can change fast with the wavelength. The mean index rises by 0.2615 from 656 to 486 nm, for an Abbe number of 8.9, which doesn't count, since the crystal absorbs at or near those wavelengths.", "Sunlight (AM1.5G) offers 49.6 mA/cm² above the band gap of 0.98 eV, of which a film 500 nm thick on a mirror, with no reflection at its front, absorbs 42.4. With only the radiative loss of a perfect absorber with that gap, a film's efficiency would be 26.7%.", "Spin–orbit coupling, which is left out, narrows the least direct gap by 0.15 eV, and may move the onsets by as much. The absorption at 589 nm could then be much stronger."]}, "run_times": {"this_property": ["HSE06 single point with band energies (6 atoms, 100 k-points, bands at 3 k-points): 88 s on 16 vCPUs (Intel Xeon).", "HSE06 single point (6 atoms, 100 k-points): 46 s on 16 vCPUs (AMD EPYC).", "r²SCAN+rVV10 single point with independent-particle optics, 2 runs (6 atoms, 192 k-points): 34 s (1 k-point for the optics, 11 empty bands) and 7.1 min (32 empty bands) on 4 vCPUs (AMD EPYC).", "Together these used 66 vCPU-minutes."]}}